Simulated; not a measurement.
{"formula": "CdAl2Se4", "space_group": "Fd-3m", "property": "Bader charges", "method": {"name": "r²SCAN, with Bader's analysis of the density", "program": "our DFT code", "known_error": "In our tests on over 100 crystals, our DFT code's and VASP's mean charges of an element differed by 0.01 e in the median, and by about 0.3 e at most, in perchlorates, where our DFT code's match a calculation with all the electrons."}, "notes": ["A Bader charge is not an oxidation state: in a salt it's usually smaller, and in an alloy it also counts how the atoms share the space.", "Our own script averages the atoms' charges, and gives any maximum of the density on a bond between two like atoms of a non-metal or metalloid to those atoms.", "The remaining notes are on the crystal's structure and ground state.", "A real form can lie above another if it is made at high pressure or temperature. DFT can also misrank two forms, as r²SCAN puts rutile above anatase, and hcp Co above bcc.", "The gap in r²SCAN is typically 20 to 30% too narrow, by our tests."], "caution": "The crystal's structure or ground state is in some doubt; see the notes after the results.", "values": {"mean_charges_e": {"Cd": 0.81, "Al": 2.23, "Se": -1.32}, "mean_basin_volumes_Å3": {"Cd": 21.7, "Al": 5.7, "Se": 31.8}}, "structure": {"origin_choice": 2, "cell": {"a": 10.865}, "sites": [["Cd", "8a", 0.125, 0.125, 0.125], ["Al", "16d", 0.5, 0.5, 0.5], ["Se", "32e", 0.2636, 0.2636, 0.2636]], "relaxed_in": "r²SCAN", "starting_structure": "a calculated one from the Materials Project"}, "ground_state": {"method": "r²SCAN", "program": "our DFT code", "energy_above_hull_meV_per_atom": 58, "magnetic_order": "none"}, "notes_on_the_results": {"notes": ["The remaining notes are on the crystal's structure and ground state.", "The crystal lies 58 meV per atom above another structure of this formula, a measured one (COD 1537367) in space group I-4."]}, "run_times": {"this_property": ["Our DFT code, r²SCAN single point with Bader charges (14 atoms, 5×5×5 k-mesh): 21 s on 4 vCPUs (AMD EPYC)."]}}